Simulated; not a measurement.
{"formula": "InF2", "space_group": "C2/c", "property": "Seebeck coefficient against doping and temperature", "of": {"carriers": "electrons"}, "method": {"name": "Boltzmann equation at a constant relaxation time, on r²SCAN's bands with spin–orbit coupling", "program": "The DFT code and BoltzTraP2 26.3.1", "known_error": "In our only tests with gaps over 1 eV in r²SCAN, on three oxides and TiCoSb, whose gaps reach 2.2 eV, it fell short of all 14 measured coefficients, typically by a third."}, "notes": ["BoltzTraP2 interpolated the bands from 221 k-points that symmetry leaves distinct, and misses further points near the edges by about 1 meV.", "Each mass is that of one parabolic band with as many electrons and the same conductivity or Seebeck coefficient.", "The values without an axis are for grains of all orientations side by side. In so low a symmetry the axes are the conductivity's principal ones, which are found anew at each doping and temperature.", "While one sign of carrier conducts, the coefficient depends on how the relaxation time changes with energy, and not on its length. The second set of values has scattering in proportion to the density of states, which in doped crystals missed measurements by more, nearly always falling short, and sometimes had the wrong sign.", "The highest power factor is sought among the dopings of 10¹⁷ to 10²¹ per cm³ that give the coefficient the carriers' own sign, and leave the Fermi level within 0.5 eV of the gap.", "Doping only moves the Fermi level in the static crystal's bands, which is crude at 10²¹ per cm³. Phonon drag and polarons are left out, and whether the crystal can be so doped or so heated isn't calculated.", "The remaining notes are on the crystal's structure and ground state.", "The gap of a halide in r²SCAN is typically 25 to 35% too narrow, by our tests."], "caution": "Some of these results are doubtful; see the notes after them.", "structure": {"cell": {"a": 13.382, "b": 5.287, "c": 5.829, "beta": 106.36}, "sites": [["In", "4c", 0.25, 0.25, 0], ["In", "4e", 0, 0.2457, 0.25], ["F", "8f", 0.1045, 0.405, 0.9522], ["F", "8f", 0.2037, 0.0633, 0.6682]], "relaxed_in": "r²SCAN", "starting_structure": "a calculated one from the Alexandria database"}, "values": {"net_doping_per_cm3": [1e+18, 1e+19, 1e+20, 1e+21], "seebeck_coefficient_microvolt_per_K": {"300 K": [-413, -222, -73, null], "600 K": [-503, -307, -131, null], "900 K": [-556, -359, -174, null]}, "seebeck_coefficient_with_scattering_by_density_of_states_microvolt_per_K": {"300 K": [-364, -178, -48, null], "600 K": [-455, -260, -94, null], "900 K": [-506, -310, -130, null]}, "seebeck_coefficient_by_axis_microvolt_per_K": {"best conducting": {"300 K": [-412, -220, -72, null], "600 K": [-501, -305, -128, null], "900 K": [-553, -356, -170, null]}, "second": {"300 K": [-414, -222, -74, null], "600 K": [-505, -309, -133, null], "900 K": [-558, -362, -176, null]}, "third": {"300 K": [-414, -222, -74, null], "600 K": [-505, -309, -133, null], "900 K": [-558, -362, -176, null]}}, "conductivity_over_relaxation_time_1e18_per_ohm_m_s": {"300 K": [0.052, 0.52, 5.0, null], "600 K": [0.051, 0.51, 4.9, null], "900 K": [0.05, 0.49, 4.8, null]}, "conductivity_over_relaxation_time_by_axis_1e18_per_ohm_m_s": {"best conducting": {"300 K": [0.064, 0.64, 6.1, null], "600 K": [0.062, 0.62, 5.9, null], "900 K": [0.059, 0.59, 5.7, null]}, "second": {"300 K": [0.048, 0.47, 4.6, null], "600 K": [0.047, 0.47, 4.6, null], "900 K": [0.046, 0.46, 4.5, null]}, "third": {"300 K": [0.045, 0.45, 4.4, null], "600 K": [0.044, 0.44, 4.3, null], "900 K": [0.044, 0.43, 4.3, null]}}, "undoped_seebeck_coefficient_microvolt_per_K": {"900 K": -329}, "undoped_seebeck_coefficient_with_scattering_by_density_of_states_microvolt_per_K": {"900 K": -718}, "undoped_seebeck_coefficient_by_axis_microvolt_per_K": {"best conducting": {"900 K": 20}, "second": {"900 K": -313}, "third": {"900 K": -861}}, "undoped_conductivity_over_relaxation_time_1e18_per_ohm_m_s": {"900 K": 0.0014}, "undoped_conductivity_over_relaxation_time_by_axis_1e18_per_ohm_m_s": {"best conducting": {"900 K": 0.0017}, "second": {"900 K": 0.0012}, "third": {"900 K": 0.0012}}, "undoped_carriers_of_each_sign_per_cm3": {"900 K": 1.9e+16}, "fermi_level_above_the_conduction_band_bottom_eV": {"300 K": [-0.06, 0.01, 0.14, null], "600 K": [-0.17, -0.05, 0.12, null], "900 K": [-0.31, -0.13, 0.09, null]}, "conductivity_mass_in_electron_masses": {"300 K": [0.54, 0.54, 0.56, null], "600 K": [0.55, 0.55, 0.57, null], "900 K": [0.57, 0.57, 0.58, null]}, "seebeck_mass_in_electron_masses": {"300 K": [0.53, 0.54, 0.54, null], "600 K": [0.54, 0.54, 0.54, null], "900 K": [0.54, 0.54, 0.55, null]}, "highest_power_factor_over_relaxation_time_1e10_W_per_m_K2_s": {"300 K": 3.1, "600 K": 8.5, "900 K": 15}, "doping_at_that_power_factor_per_cm3": {"300 K": 3e+19, "600 K": 1e+20, "900 K": 2e+20}, "seebeck_coefficient_at_that_power_factor_microvolt_per_K": {"300 K": -135, "600 K": -134, "900 K": -137}, "gap_of_these_bands_eV": 1.37}, "ground_state": {"method": "r²SCAN", "program": "dft", "energy_above_hull_meV_per_atom": 0, "magnetic_order": "none"}, "notes_on_the_results": {"notes": ["The bands have a gap of 1.37 eV, against a gap of 1.37 eV without spin–orbit coupling.", "Within 0.3 eV of their bottom, the conduction bands have minima at the zone-boundary point k = (1, 0, 0) (one valley). Here k is in the reciprocal axes of the conventional cell. Valleys with a barrier of under 15 meV between them count as one.", "The undoped values hang on the gap, and the coefficient above all on the assumption that electrons and holes have the same relaxation time. At 900 K they hold only for a perfect crystal, since a real one's defects can outnumber so few carriers. At 300 and 600 K the gap is too wide for the sums to give them.", "A null Seebeck coefficient at one doping is where the Fermi level would lie over 0.5 eV beyond the gap, which wasn't calculated."]}, "run_times": {"this_property": ["r²SCAN+SOC single point with band energies, 3 runs (12 atoms, 48 k-points): from 10 s (bands at 44 k-points) to 20 s (bands at 135 k-points) on 16 vCPUs (AMD EPYC), summing to 44 s.", "BoltzTraP2, band interpolation and Boltzmann transport (12 atoms, 3 bands, 221 irreducible k-points): 5 s on 4 vCPUs (AMD EPYC).", "BoltzTraP2, band interpolation and search for valleys (12 atoms, 3 bands, 221 irreducible k-points): 4 s on 4 vCPUs (AMD EPYC).", "Together these used 12 vCPU-minutes."]}}